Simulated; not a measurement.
{"material": "amorphous SiO₂/largely crystalline HfO₂ with an oxide layer of 75% B and 25% La", "family": "dipole layers between amorphous silica and largely crystalline hafnia", "design": {"dopant": "B", "codopant": "La", "share": 25}, "added_cations_1e14_per_cm2": {"B": 5.44, "La": 1.81}, "method": "Learned potentials made this structure. NEP89 quenched the two films, and PET-MAD relaxed them, and then, with every mass set to 25 u, melted the middle of the stack at 5000 K, held it at 3200 K for 4.5 ps, cooled it to 1400 K in 9 ps and then to 100 K, and relaxed it. r²SCAN at 500 eV (PAW, Γ point, dipole correction) then relaxed it for up to 12 steps, towards 0.12 eV/Å. Atoms tagged 0 stayed where the potentials put them, and those tagged 2 moved as one body. The undoped stacks' and crystalline oxides' values were calculated beforehand in the DFT code, with the same PAW files. A threshold shift is the vacuum step of a blank, which is the same stack with a layer of HfO₂, less this stack's.", "check_against_measurements": "This method missed its check: for six elements, differences between mean shifts were 0.32 V off, where 0.25 was allowed and predicting no change gives 0.44. That supports a large change's direction, and not its size. The other quantities are unchecked.", "limits": "There is no silicon channel, gate metal or fixed charge, and the layer was put at the interface by hand. The potentials have no explicit long-range electrostatics. PET-MAD's energies favour large dipoles more than r²SCAN's do, so it probably exaggerates differences between layers. The slab's free faces can set its gap. The melt's height is fixed by an assumed volume for each oxide, which the added thickness mostly repeats.", "note": "This is one small glass. Its step scatters from glass to glass by 0.6 to 1.2 V, depending on the layer, so only the mean of many is a prediction. A state's shares are as the DFT code divides it among the atoms, and another division would give other shares.", "zero_of_the_shifts": "The blank only adds HfO₂ to HfO₂, which should shift nothing, yet its vacuum step lies 0.26 ± 0.05 V from that of the stack with no layer, for an unknown cause. So the zero of these shifts is unsure by about that much, and those from the blank were mostly more negative than the measured ones.", "threshold_shift_of_all_cells_V": {"mean": -0.348, "standard_error": 0.078, "cells": 126, "mean_from_the_stack_with_no_layer": -0.085}, "r2SCAN": {"vacuum_step_hafnia_less_silica_eV": 0.209, "slab_gap_eV": 4.011, "highest_filled_state_shares": {"O": 0.96, "Si": 0.0, "Hf": 0.04, "B": 0.0, "La": 0.0}, "lowest_empty_state_shares": {"O": 0.42, "Si": 0.11, "Hf": 0.04, "B": 0.01, "La": 0.42}, "threshold_shift_V": -1.793, "largest_force_left_eV_per_angstrom": 0.085, "dopants": {"B": {"effective_coordination_number": 2.96, "oxygen_bond_angstrom": 1.373, "share_of_its_oxygens_on_Si": 0.28, "share_of_its_oxygens_on_Hf": 0.67}, "La": {"effective_coordination_number": 4.68, "oxygen_bond_angstrom": 2.394, "share_of_its_oxygens_on_Si": 0.4, "share_of_its_oxygens_on_Hf": 0.7}}, "Si_O_Si_bridges": 41, "oxygens_on_one_Si": 14, "O_O_bonds": 0}, "structure_from_the_learned_potentials": {"cell_angstrom": [10.5, 10.5, 29.0], "elements": "O O Si O O O O Si O O O Si O O O Si O Si Si O O O O O O O Si O Si Si O O O Si O O Si O Si O Si O O O O Si O O Si O Si O O O O Si O O Si O O Si Si O O Si Si O Si Si O O O Hf O Hf O Hf Hf Hf Hf Hf O O O O O Hf O O O O O O O Hf O Hf O Hf O Hf O O Hf O Hf O Hf O O O Hf O O O O Hf O O O O O Hf O Hf Hf O O O Hf O Hf O O O O Hf O Hf O O O O B B B O O O O O La La O O B B O B O O O O", "tags": "01110110011110011111010011011001010100000110011000001100011110110000110111122212122222121112121122212221112212111122212212121121121111112222212111111111111111111111", "positions_angstrom": [[8.967, 6.445, 8.374], [7.289, 0.767, 13.369], [1.124, 2.357, 13.385], [3.995, 4.797, 11.86], [9.405, 0.626, 8.26], [9.064, 5.066, 13.155], [9.519, 4.726, 10.552], [9.169, 3.607, 6.505], [5.308, 5.463, 5.546], [4.523, 10.208, 17.503], [6.894, 9.028, 12.54], [6.414, 6.51, 10.851], [3.102, 7.2, 11.339], [7.286, 8.563, 8.137], [1.901, 3.538, 7.786], [0.576, 10.34, 12.236], [8.086, 0.128, 10.584], [2.053, 4.396, 9.131], [9.442, 10.396, 9.711], [2.976, 9.534, 10.004], [4.008, 9.13, 7.626], [3.658, 4.697, 9.27], [6.119, 5.39, 7.978], [0.86, 5.498, 9.047], [3.909, 9.283, 12.632], [10.492, 4.458, 15.89], [3.455, 10.267, 8.622], [6.135, 2.752, 10.148], [2.888, 8.812, 11.466], [6.698, 5.622, 6.427], [3.082, 10.198, 5.464], [0.065, 0.346, 10.758], [2.336, 0.606, 7.798], [7.217, 10.477, 11.927], [7.866, 4.524, 6.08], [1.616, 1.02, 12.636], [9.377, 0.523, 6.633], [7.292, 7.122, 6.071], [1.704, 3.716, 6.184], [3.676, 7.601, 5.331], [1.979, 0.696, 6.203], [1.371, 8.965, 11.994], [5.674, 6.695, 12.296], [3.804, 6.419, 7.511], [4.608, 0.813, 9.144], [3.02, 3.532, 11.656], [3.873, 2.227, 11.313], [8.884, 2.026, 6.18], [8.414, 7.812, 9.048], [9.402, 3.874, 8.09], [4.685, 5.792, 8.702], [0.396, 0.261, 6.055], [1.833, 3.642, 10.547], [6.775, 4.946, 10.71], [2.661, 4.949, 5.621], [9.754, 5.168, 8.995], [0.123, 4.007, 5.822], [2.891, 5.138, 15.497], [6.704, 3.202, 17.997], [5.192, 6.823, 9.823], [7.699, 7.381, 10.455], [7.172, 8.71, 6.503], [9.254, 4.001, 11.96], [2.275, 3.459, 13.085], [8.358, 9.813, 6.134], [4.127, 9.036, 6.01], [3.829, 6.07, 5.928], [2.122, 2.226, 5.627], [4.072, 6.343, 12.287], [5.078, 1.564, 10.483], [5.762, 9.239, 5.837], [9.622, 8.808, 9.387], [3.73, 2.638, 15.912], [8.972, 4.913, 19.501], [10.493, 9.043, 19.982], [3.676, 9.508, 22.135], [0.175, 5.627, 23.614], [1.923, 1.672, 23.238], [2.131, 5.788, 19.522], [7.172, 4.264, 22.145], [5.547, 6.091, 19.395], [1.925, 6.924, 23.243], [8.914, 5.674, 21.663], [7.176, 8.072, 23.669], [8.912, 0.424, 21.651], [0.174, 8.07, 23.665], [10.328, 1.493, 19.181], [0.174, 4.261, 22.14], [9.108, 6.528, 18.476], [9.294, 1.038, 15.957], [7.068, 4.809, 20.097], [5.427, 8.394, 21.854], [1.992, 1.702, 17.502], [1.923, 5.673, 21.659], [7.809, 8.316, 16.788], [10.424, 9.902, 15.512], [7.172, 2.819, 23.667], [7.174, 9.51, 22.135], [8.921, 3.148, 21.851], [8.818, 8.481, 18.773], [8.923, 8.394, 21.851], [0.173, 9.509, 22.136], [7.168, 0.377, 23.609], [7.046, 2.106, 16.824], [9.981, 5.876, 14.719], [1.293, 7.446, 18.85], [8.92, 1.673, 23.237], [5.422, 3.147, 21.853], [5.446, 9.739, 13.771], [5.425, 5.676, 21.661], [3.787, 6.822, 19.831], [1.862, 9.886, 15.637], [8.841, 1.084, 17.943], [5.068, 7.017, 17.491], [3.676, 0.374, 23.608], [1.926, 3.144, 21.848], [0.174, 2.817, 23.66], [5.914, 8.816, 17.51], [5.421, 0.424, 21.649], [3.674, 8.069, 23.665], [5.568, 2.582, 18.968], [1.924, 8.394, 21.85], [6.761, 7.813, 19.262], [5.426, 6.923, 23.247], [2.1, 9.715, 19.089], [1.826, 3.583, 16.379], [5.422, 1.67, 23.238], [4.072, 4.29, 19.875], [3.465, 2.005, 19.824], [0.166, 0.376, 23.607], [3.232, 0.593, 16.378], [5.67, 3.273, 14.612], [1.729, 1.125, 19.48], [9.924, 9.67, 17.513], [1.315, 6.306, 14.088], [8.299, 3.184, 18.54], [7.171, 5.627, 23.625], [8.923, 6.924, 23.247], [3.671, 2.816, 23.667], [3.674, 4.261, 22.142], [1.921, 0.422, 21.655], [0.325, 4.572, 20.068], [3.674, 5.626, 23.617], [2.068, 4.558, 18.01], [8.405, 7.529, 15.876], [4.762, 2.37, 15.024], [6.887, 3.611, 10.881], [6.187, 4.692, 17.587], [7.968, 6.321, 15.425], [4.724, 0.968, 14.737], [9.672, 7.892, 15.37], [1.04, 2.169, 14.953], [5.45, 5.803, 15.625], [7.969, 2.441, 14.66], [3.69, 6.518, 13.859], [5.723, 0.485, 11.473], [4.379, 2.956, 19.558], [2.549, 5.972, 14.495], [7.852, 3.145, 11.765], [1.177, 8.722, 19.278], [10.065, 10.162, 13.478], [5.576, 8.641, 15.366], [10.217, 2.87, 12.658], [7.578, 10.178, 18.606]]}, "structure_after_r2SCAN": {"cell_angstrom": [10.5, 10.5, 29.0], "elements": "O O Si O O O O Si O O O Si O O O Si O Si Si O O O O O O O Si O Si Si O O O Si O O Si O Si O Si O O O O Si O O Si O Si O O O O Si O O Si O O Si Si O O Si Si O Si Si O O O Hf O Hf O Hf Hf Hf Hf Hf O O O O O Hf O O O O O O O Hf O Hf O Hf O Hf O O Hf O Hf O Hf O O O Hf O O O O Hf O O O O O Hf O Hf Hf O O O Hf O Hf O O O O Hf O Hf O O O O B B B O O O O O La La O O B B O B O O O O", "tags": "01110110011110011111010011011001010100000110011000001100011110110000110111122212122222121112121122212221112212111122212212121121121111112222212111111111111111111111", "positions_angstrom": [[8.967, 6.445, 8.374], [7.188, 0.935, 13.388], [1.021, 2.401, 13.358], [3.903, 4.845, 11.833], [9.405, 0.626, 8.26], [8.816, 5.033, 13.108], [9.476, 4.784, 10.544], [9.169, 3.607, 6.505], [5.308, 5.463, 5.546], [4.059, 10.389, 17.385], [6.792, 9.139, 12.651], [6.351, 6.56, 10.862], [3.009, 7.239, 11.224], [7.286, 8.563, 8.137], [1.901, 3.538, 7.786], [0.473, 10.375, 12.216], [8.078, 0.116, 10.639], [2.051, 4.395, 9.131], [9.412, 10.412, 9.725], [2.882, 9.565, 9.96], [4.008, 9.13, 7.626], [3.655, 4.696, 9.257], [6.119, 5.39, 7.978], [0.86, 5.498, 9.047], [3.79, 9.354, 12.539], [10.179, 4.583, 15.728], [3.455, 10.267, 8.622], [6.048, 2.822, 10.054], [2.764, 8.841, 11.41], [6.698, 5.622, 6.427], [3.082, 10.198, 5.464], [0.064, 0.407, 10.712], [2.336, 0.606, 7.798], [7.202, 10.551, 11.999], [7.866, 4.524, 6.08], [1.517, 1.027, 12.678], [9.377, 0.523, 6.633], [7.292, 7.122, 6.071], [1.704, 3.716, 6.184], [3.676, 7.601, 5.331], [1.979, 0.696, 6.203], [1.257, 8.992, 11.959], [5.548, 6.764, 12.274], [3.804, 6.419, 7.511], [4.608, 0.813, 9.144], [2.977, 3.543, 11.661], [3.848, 2.251, 11.311], [8.884, 2.026, 6.18], [8.414, 7.812, 9.048], [9.402, 3.874, 8.09], [4.685, 5.792, 8.702], [0.396, 0.261, 6.055], [1.811, 3.626, 10.526], [6.692, 4.988, 10.744], [2.661, 4.949, 5.621], [9.754, 5.168, 8.995], [0.123, 4.007, 5.822], [2.572, 5.337, 15.425], [6.219, 3.348, 17.898], [5.167, 6.866, 9.786], [7.663, 7.396, 10.452], [7.172, 8.71, 6.503], [9.159, 4.01, 11.913], [2.214, 3.464, 13.073], [8.358, 9.813, 6.134], [4.127, 9.036, 6.01], [3.829, 6.07, 5.928], [2.122, 2.226, 5.627], [3.945, 6.401, 12.223], [5.052, 1.608, 10.464], [5.762, 9.239, 5.837], [9.605, 8.821, 9.396], [3.447, 2.843, 15.862], [8.42, 5.075, 19.434], [9.952, 9.269, 19.879], [3.112, 9.73, 22.034], [-0.389, 5.849, 23.514], [1.36, 1.893, 23.137], [1.567, 6.036, 19.436], [6.608, 4.486, 22.044], [5.005, 6.316, 19.345], [1.361, 7.146, 23.142], [8.351, 5.896, 21.562], [6.613, 8.294, 23.568], [8.348, 0.645, 21.55], [-0.39, 8.291, 23.564], [9.877, 1.693, 19.01], [-0.39, 4.483, 22.039], [8.612, 6.671, 18.401], [8.962, 1.283, 15.853], [6.504, 4.997, 19.994], [4.863, 8.615, 21.753], [1.674, 1.915, 17.449], [1.359, 5.895, 21.558], [7.362, 8.317, 16.71], [10.009, 10.056, 15.45], [6.608, 3.041, 23.566], [6.61, 9.732, 22.034], [8.357, 3.369, 21.75], [8.313, 8.609, 18.698], [8.36, 8.616, 21.75], [-0.391, 9.731, 22.035], [6.605, 0.599, 23.508], [6.612, 2.253, 16.725], [9.691, 6.026, 14.601], [0.74, 7.683, 18.744], [8.356, 1.895, 23.136], [4.859, 3.369, 21.752], [5.24, 9.962, 13.714], [4.862, 5.898, 21.56], [3.234, 7.045, 19.729], [1.423, 10.036, 15.632], [8.382, 1.243, 17.808], [4.647, 7.23, 17.436], [3.112, 0.596, 23.507], [1.362, 3.366, 21.747], [-0.389, 3.039, 23.559], [5.494, 9.049, 17.441], [4.858, 0.646, 21.548], [3.111, 8.29, 23.564], [5.045, 2.773, 18.842], [1.361, 8.616, 21.75], [6.291, 8.033, 19.241], [4.862, 7.145, 23.146], [1.601, 9.928, 19.05], [1.526, 3.774, 16.327], [4.858, 1.892, 23.137], [3.58, 4.517, 19.755], [2.976, 2.243, 19.822], [-0.398, 0.598, 23.507], [2.817, 0.8, 16.246], [5.355, 3.46, 14.504], [1.261, 1.345, 19.411], [9.405, 9.835, 17.395], [1.022, 6.429, 13.931], [7.79, 3.327, 18.486], [6.607, 5.849, 23.524], [8.359, 7.146, 23.146], [3.107, 3.038, 23.566], [3.11, 4.482, 22.041], [1.357, 0.643, 21.554], [-0.218, 4.776, 19.967], [3.11, 5.848, 23.516], [1.586, 4.797, 17.923], [8.04, 7.605, 15.792], [4.448, 2.563, 14.948], [6.819, 3.645, 10.808], [5.772, 4.837, 17.436], [7.649, 6.401, 15.264], [4.395, 1.172, 14.616], [9.306, 8.021, 15.32], [0.883, 2.252, 14.923], [5.12, 6.048, 15.584], [7.647, 2.752, 14.625], [3.423, 6.626, 13.741], [5.72, 0.561, 11.465], [3.884, 3.175, 19.48], [2.255, 6.113, 14.372], [7.8, 3.121, 11.628], [0.65, 8.958, 19.197], [9.85, 10.214, 13.353], [5.244, 8.876, 15.301], [10.17, 2.928, 12.57], [7.065, 10.323, 18.398]]}, "run_times": ["melt and quench of 2 cells with the learned potential PET-MAD, 64 runs (164 atoms): 2,804 to 8,060 s each on 4 vCPUs (AMD EPYC, Intel Xeon).", "r²SCAN relaxation, 128 runs (164 atoms): 140 to 1,223 s each on 16 vCPUs (AMD EPYC, Intel Xeon).", "HSE06 single point, 4 runs (164 atoms): 433 to 554 s each on 16 vCPUs (AMD EPYC)."]}